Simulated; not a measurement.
{"formula": "AgZn2InTe4", "space_group": "I-42m", "property": "large polarons", "method": {"name": "r²SCAN+rVV10, by Fröhlich's model and Feynman's solution of it, from the band masses, the Born charges and the vibrations at Γ, with the response to a field in r²SCAN", "program": "dft", "known_error": "In our tests on six simple semiconductors and halides, the electrons' coupling lay within 20% of the value that follows from measurements in five (listed by Devreese, arXiv:cond-mat/0004497) and was half of it in CuCl (whose measured phonon we took from memory), and holes, edges of d or f bands and compounds of Pb, Bi or Po weren't tested."}, "notes": ["Spin–orbit coupling is left out. Where the edge is made of the p, d or f levels of In or Te, it can change a mass severalfold, and the other values change with the mass.", "Masses are in electron masses, at the polar phonons' energy from each band edge, and α is the Fröhlich coupling. The model leaves out short-range forces, which can trap a carrier whatever its α.", "The remaining notes are on the crystal's structure and ground state.", "r²SCAN+rVV10 puts Cu's and Ag's filled d levels too high, so such a compound's gap is typically 0.6 to 1.1 eV too narrow, and can close.", "With spin–orbit coupling a gap in r²SCAN+rVV10 is usually too narrow, so it needn't be nearer the real one than the gap without."], "caution": "Some of these results are doubtful; see the notes after them.", "structure": {"cell": {"a": 6.259, "c": 12.528}, "sites": [["Ag", "2a", 0, 0, 0], ["Zn", "4d", 0, 0.5, 0.25], ["In", "2b", 0, 0, 0.5], ["Te", "8i", 0.2472, 0.2472, 0.1335]], "relaxed_in": "r²SCAN+rVV10", "starting_structure": "a calculated one from the Materials Project"}, "values": {"electron_frohlich_coupling": 0.194, "electron_polaron_binding_meV": 4.4, "electron_polaron_mass_m_e": 0.096, "hole_frohlich_coupling": 0.399, "hole_polaron_binding_meV": 9.0, "hole_polaron_mass_m_e": 0.41, "mean_longitudinal_polar_phonon_meV": 22}, "ground_state": {"method": "r²SCAN+rVV10", "program": "dft", "energy_above_hull_meV_per_atom": 10, "magnetic_order": "none"}, "notes_on_the_results": {"notes": ["ε∞ is 8.71 and ε₀ is 11.2, and 1/ε∞ − 1/ε₀, as a mean over directions, is 0.0257. The longitudinal polar modes that screen most lie at about 23 meV.", "Electrons, at Γ: the conductivity mass is 0.093, and α uses ⟨√m⟩² = 0.093. Summed over the polar modes, α is 0.19, and with a mean phonon of 22 meV the length √(ħ/2mω) is 42.7 Å. The polaron is bound by 4.4 meV, and its mass is 0.096.", "Holes, at Γ: the conductivity mass is 0.38, and α uses ⟨√m⟩² = 0.40, over 2 bands. Summed over the polar modes, α is 0.40, and with a mean phonon of 22 meV the length √(ħ/2mω) is 20.7 Å. The polaron is bound by 9.0 meV, and its mass is 0.41. With the band's anisotropy, the coupling is taken to add to the polaron's mass as α = 0.45 would in a round band. By direction and band, the masses run from about 0.074 to 2.6 or more, so one mass stands for them only roughly.", "With so narrow a calculated gap, ε∞ and a light band's mass can be far off, and the polarons' values with them."]}, "run_times": {"this_property": ["r²SCAN+rVV10 finite-difference Γ-point phonons with their ground state (8 atoms, 5×5×5 k-mesh): 3.5 min on 16 vCPUs (AMD EPYC).", "r²SCAN DFPT permittivity and Born charges with their ground state (8 atoms, 5×5×5 k-mesh, 8×8×8 k-mesh for the field's response in a reduced basis): 5.1 min on 16 vCPUs (Intel Xeon).", "r²SCAN+rVV10 single point with band energies, 2 runs (8 atoms, 36 k-points): 18 s (bands at 5 k-points) and 46 s (bands at 49 k-points) on 4 vCPUs (Intel Xeon).", "Together these used 2.4 vCPU-hours."]}}